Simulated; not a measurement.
{"formula": "Ti2WFe5B2", "space_group": "P4/mbm", "property": "optical response and colour of a metal", "method": {"name": "r²SCAN", "program": "dft", "known_error": "In our tests on 21 metals, its reflectance near 633 nm missed the measured one by 4 percentage points in the median, but by 19 to 28 in copper, TiN and AuAl₂, and in an earlier test by 38 in VN."}, "notes": ["The spectrum is that of independent particles, without local fields or spin–orbit coupling. The free electrons' damping isn't calculated, but taken as 0.1 eV. The transitions between bands are smeared by 0.1 eV, and their lifetimes, which would smooth peaks and dips, are left out.", "A reflectance is a flat surface's at normal incidence, and the colour is that of its mirror reflection in daylight. They and ε are means over polarisations. The film is free-standing and has that mean ε, and the sunlight is AM1.5G. The sphere is far smaller than the wavelength, and a value for a range is a mean over photon energy.", "The remaining notes are on the crystal's structure and ground state.", "r²SCAN puts the magnetic metals Cr, Fe and Co too low in energy beside many of their compounds, so one that has been made can seem unstable, most of all where that element is among its competing phases."], "caution": "Some of these results are doubtful; see the notes after them.", "structure": {"cell": {"a": 8.649, "c": 2.867}, "sites": [["Ti", "4g", 0.174, 0.674, 0], ["W", "2a", 0, 0, 0], ["Fe", "2c", 0, 0.5, 0.5], ["Fe", "8j", 0.0707, 0.2185, 0.5], ["B", "4g", 0.3802, 0.8802, 0]], "relaxed_in": "r²SCAN", "starting_structure": "a calculated one from the Alexandria database"}, "values": {"unscreened_plasma_energy_of_free_electrons_eV": null, "polarisation_of_plasmon_and_onset": "none, as they are those of the mean ε", "lowest_plasmon_eV": null, "interband_onset_eV": null, "reflectance_percent": {"450 nm": 60, "550 nm": 62, "633 nm": 60, "650 nm": 60}, "permittivity_at_633_nm": {"ε1": 22, "ε2": 39}, "interband_ε2": {"0.5 eV": 3.6, "0.75 eV": 8.2, "1 eV": 16, "1.25 eV": 35, "1.5 eV": 40, "2 eV": 40, "3 eV": 24, "5 eV": 11}, "colour_CIELAB": {"L*": 83, "a*": -2, "b*": 1, "C*": 2}, "sunlight_absorbed_by_an_opaque_piece_percent": 41, "daylight_through_a_10_nm_film_percent": 9, "width_of_hyperbolic_range_eV": 0.0, "absorption_of_a_small_sphere_in_water_um2_per_um3": {"400 to 700 nm": 7.3, "700 to 1350 nm": 1.6}, "mean_interband_ε2_from_800_to_2500_nm": 21}, "ground_state": {"method": "r²SCAN", "program": "dft", "energy_above_hull_meV_per_atom": 161, "magnetic_order": "none"}, "notes_on_the_results": {"notes": ["In this method it is a semimetal, whose few free carriers depend on how the Fermi level is smeared. Their plasma energy comes out about 0.8 eV, which is too rough to count as a value, and the plasmon gets none either.", "Up to 8 eV, the mean ε₂ of the transitions between bands has a local peak of 43 at 2.2 eV. It is already over 1 at 0.3 eV, the lowest energy that is looked at, so no onset is given.", "At 633 nm, depending on the polarisation, it reflects 61% across c and 57% along c, a contrast of 4 points.", "The absorption of a small sphere of it in water has no strong, clear peak between 0.5 and 5 eV, but rises to 44 μm² per μm³ by 5 eV. The sphere's plasmon needs ε₁ near −3.5 and a small ε₂.", "From 2.70 eV to 3.76 eV, ε₁ is negative for one polarisation and positive for another. But to count as hyperbolic it has to be larger in size than ε₂ in both, and no such range is 0.05 eV wide. Within that stretch it comes nearest at 3.67 eV, where ε is −1.8 + 23i across c and 2.8 + 31i along c."]}, "run_times": {"this_property": ["r²SCAN single point with independent-particle optics (20 atoms, 288 k-points, 144-point k-mesh for the optics, 277 bands, k·p interpolation between the k-points): 3.9 min on 4 vCPUs (AMD EPYC)."]}}